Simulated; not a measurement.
{"formula": "EuC2", "space_group": "I4/mmm", "property": "Mössbauer parameters", "of": {"nucleus": "151Eu"}, "method": {"name": "r²SCAN", "program": "dft", "known_error": "In our tests its isomer shifts missed 26 measured ones by 1.3 mm/s on average, of a range of 14."}, "notes": ["The parameters are for atoms at rest. Velocities are for the γ ray of 21.54 keV. The coupling is eQVzz, for the ground level's tabulated quadrupole moment Q of +903 mb (Stone, IAEA, INDC(NDS)-0833, 2021).", "The isomer shift is against EuF₃, from the density at the nucleus by a straight line that is fitted to the measured shifts of 26 sites. It spreads the shifts of Eu(II) about half as widely again as they are measured. For Eu(III) it has held only in oxides and a fluoride. Beside Cl and Br, r²SCAN left that ion partly divalent, and its shift 4 mm/s too low. We haven't compared this nucleus's calculated couplings with measured ones.", "Spin–orbit coupling is left out, which can move the gradients at and beside Eu. In our tests it moved some heavy elements' by next to nothing, and Bi's in Bi₂Se₃ by over half.", "The gradients are those of the magnetic state, whose order, uneven filling of the orbitals or slight distortion can give a site a gradient or an asymmetry that the structure's symmetry forbids.", "In a metal, Eu that is really trivalent or of intermediate valence can come out too nearly divalent, with a shift that is several mm/s too low.", "The remaining notes are on the crystal's structure and ground state.", "r²SCAN puts Eu's filled 4f levels too high, which narrows the gap of a compound of divalent Eu or closes it, and its volume can be 5% too small. It also binds trivalent Eu too weakly, by about 0.6 eV for each Eu atom beyond its usual error, in our test against measurement.", "r²SCAN can choose the wrong magnetic order in a metal."], "values": {"sites": {"Eu": {"isomer_shift_mm_per_s": -8.3, "quadrupole_coupling_mm_per_s": -15.9, "Vzz_1e21_V_per_m2": -12.7, "asymmetry": 0, "Vzz_axis": "along c (towards a neighbouring C)"}}}, "structure": {"cell": {"a": 3.918, "c": 6.536}, "sites": [["Eu", "2a", 0, 0, 0], ["C", "4e", 0, 0, 0.4032]], "relaxed_in": "r²SCAN", "starting_structure": "a calculated one from the Materials Project"}, "ground_state": {"method": "r²SCAN", "program": "dft", "energy_above_hull_meV_per_atom": 37, "magnetic_order": "antiferromagnetic"}, "notes_on_the_results": {"notes": ["No hyperfine field is given, since in our tests at Eu and Gd its contact part was 3 to 8 times the whole measured field."]}, "run_times": {"this_property": ["r²SCAN single point with electric field gradients, 2 runs (12 atoms, spin-polarised): 12 s (486 k-points) and 26 s (972 k-points) on 16 vCPUs (AMD EPYC)."]}}